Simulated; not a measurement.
{"material": "P6₃/mmc VP(10-10) on Pm-3m ScPt₃(100)", "family": "joints between two conductors", "design": {"substrate": "ScPt3", "film": "VP", "fit": 1}, "method": "One abrupt interface between two stoichiometric slabs in vacuum, at 0 K, with the film strained to the substrate. Indices are on the axes of each space group's standard setting. Each crystal was relaxed beforehand in r²SCAN+rVV10 in VASP. The learned potential PET-MAD ranked its faces and endings, and with D3 chose the arrangement, and but for magnetic metals and some other magnets set the film's thinning and inner displacements and each slab's far face, which DFT holds as they are. r²SCAN+rVV10 in our DFT code (PAW, 480 eV, dipole correction) relaxed up to 6 Å on each side of the interface, and the same atoms of each slab alone, for up to three pairs of endings. The values are those of the pair with the highest work of separation less the cost of its two cuts, which is the potential's less what the bare slabs gain in DFT.", "check_against_measurements": {"summary": "The works were compared with published values for 30 pairs. The 6 pairs of solid elements, whose values rest on estimated surface energies, were 0.27 J/m² off (root mean square), but the 24 of a metal on a carbide, nitride or boride, mostly measured as liquid drops and then raised by 28% (the median by which the solid metals' calculated surface energies exceed their liquids' measured surface tensions), were 1.3 J/m² too high on average, and their differences hardly beat predicting none (1.15 against 1.26 J/m²). The work functions of 41 faces, nearly all of elements, were 0.31 eV off, and 0.11 eV too low on average. Works between other compounds, and the distance, are unchecked. About a fifth of the library was added after this comparison: most of its magnets, ordered alloys and semimetals, every crystal of over 24 atoms, and those with Pr, Nd or a noble gas.", "properties": {"work of separation": {"bar": "missed, with an error in a change of 1.18 J/m², against a bar of 0.45 and 1.44 for predicting no change", "least_change_taken_as_resolved": "1.45 J/m²"}, "contact potential": {"bar": "missed, with an error in a change of 0.41 eV, against a bar of 0.30 and 0.82 for predicting no change", "least_change_taken_as_resolved": "0.45 eV"}}}, "warnings": ["Nothing tests how far the two crystals would react in time, or whether this interface could be grown. Other faces, endings or oxygen contents can give very different values."], "substrate": {"formula": "ScPt3", "space_group": "Pm-3m", "lattice_lengths_A": [3.973, 3.973, 3.973], "face": "(100)", "cells_in_the_ending": 1, "outer_planes_before_relaxing": "Pt₂, ScPt at 2.0 Å", "on_the_relaxed_bare_face": "each element's outermost atom lies at a depth of 0.0 Å for Pt and 1.8 Å for Sc", "bare_work_function_eV": 5.27}, "film": {"formula": "VP", "space_group": "P6_3/mmc", "lattice_lengths_A": [3.137, 3.137, 6.195], "face": "(10-10)", "cells_in_the_ending": 1, "outer_planes_before_relaxing": "P, V₂ at 0.9 Å, P at 1.8 Å, P at 2.7 Å", "on_the_relaxed_bare_face": "each element's outermost atom lies at a depth of 0.0 Å for P and 1.0 Å for V", "note": "The lattice lengths are the unstrained crystal's, and the bare levels the strained film's.", "bare_work_function_eV": 4.88}, "fit": "4 cells of VP(10-10) on 5 of ScPt₃(100), with [2-423] along [012], in 78.9 Å² and 140 atoms; the film is strained by +1.4% and +0.1% in the plane and −0.7% along its normal", "values": {"work_of_separation_J_per_m2": 3.46, "shortest_distance_across_A": 2.31, "contact_potential_eV": -0.39}, "standard_errors": {}, "definitions": {"work_of_separation_J_per_m2": "The energy to part the interface into two relaxed slabs, with the film still strained.", "shortest_distance_across_A": "The shortest distance between an atom of the substrate and one of the film.", "contact_potential_eV": "The film's work function less the substrate's, on the bare faces that join."}, "search": ["the learned potential PET-MAD, with D3's dispersion, relaxed 32 placings of 2 pairs of endings, and has a work of separation of 3.77 J/m² for this one", "ScPt₃ ends, before relaxing and in one cell of its face, in Pt₂, ScPt at 2.0 Å", "VP ends, before relaxing and in one cell of its face, in P, V₂ at 0.9 Å, P at 1.8 Å, P at 2.7 Å"], "other_endings": ["in the same DFT with ScPt₃ ending in ScPt, Pt₂ at 2.0 Å, which ranks 0.23 J/m² behind: contact potential +0.23 eV and work of separation 3.21 J/m², with a bare work function of 4.65 eV for ScPt₃ and P–Pt nearest across (its joined cell's furthest atom, of Pt, moved 0.35 Å)"], "bonding": "shortest distance across 2.31 Å (P–Pt, the film's atom first); contacts within 1.17 times their covalent radii and 0.7 Å of both atoms' shortest: P–Pt 17.7 per nm² at 2.31–2.62 Å, V–Pt 21.5 per nm² at 2.60–3.14 Å", "structure": {"cell_A": [[3.973, 7.947, 0.0], [-7.947, 3.973, 0.0], [0.0, 0.0, 38.4]], "symbols": "Sc Pt Pt Pt Sc Pt Pt Pt Sc Pt Pt Pt Sc Pt Pt Pt Sc Pt Pt Pt Sc Pt Pt Pt Sc Pt Pt Pt Sc Pt Pt Pt Sc Pt Pt Pt Sc Pt Pt Pt Sc Pt Pt Pt Sc Pt Pt Pt Sc Pt Pt Pt Sc Pt Pt Pt Sc Pt Pt Pt P V V P P V V P P V V P P V V P P V V P P V V P P V V P P V V P P V V P P V V P P V V P P V V P P V V P P V V P P V V P P V V P P V V P P V V P P V V P P V V P", "substrate_atoms": 60, "positions_from_the_learned_potential_A": [[-3.97, 3.97, 7.2], [-1.99, 5.96, 7.28], [-3.97, 5.96, 9.22], [-1.99, 3.97, 9.22], [-3.98, 3.97, 11.22], [-1.99, 5.96, 11.22], [-3.98, 5.96, 13.19], [-1.99, 3.99, 13.19], [-4.06, 3.92, 15.16], [-1.99, 5.96, 15.17], [-4.04, 5.89, 17.02], [-1.94, 3.93, 17.05], [-3.97, 7.95, 7.2], [-1.99, 9.93, 7.28], [-3.97, 9.93, 9.22], [-1.99, 7.95, 9.22], [-3.98, 7.95, 11.22], [-1.99, 9.93, 11.22], [-3.96, 9.94, 13.19], [-1.99, 7.93, 13.18], [-3.98, 7.95, 15.13], [-1.96, 9.9, 15.15], [-3.9, 9.99, 17.06], [-1.98, 7.98, 17.22], [-3.97, 11.92, 7.2], [-5.96, 5.96, 7.28], [0.0, 1.99, 9.22], [-5.96, 3.97, 9.22], [3.97, 7.95, 11.22], [-5.96, 5.96, 11.22], [0.0, 2.0, 13.18], [-5.96, 3.97, 13.18], [-7.85, 4.01, 15.16], [-5.99, 5.99, 15.15], [0.08, 2.0, 17.18], [-5.96, 3.99, 17.82], [0.0, 3.97, 7.2], [1.98, 5.96, 7.28], [0.0, 5.96, 9.22], [1.99, 3.97, 9.22], [-0.0, 3.97, 11.22], [1.99, 5.96, 11.22], [0.0, 5.96, 13.2], [1.99, 3.99, 13.18], [0.04, 4.06, 15.19], [1.99, 5.96, 15.19], [0.03, 5.98, 17.8], [-5.94, 7.9, 17.24], [0.0, 7.95, 7.2], [-1.99, 1.99, 7.28], [0.0, 9.93, 9.22], [1.99, 7.95, 9.22], [-0.0, 7.95, 11.22], [-1.99, 1.99, 11.22], [-0.0, 9.91, 13.18], [2.0, 7.93, 13.2], [-0.03, 7.86, 15.17], [-1.99, 1.99, 15.09], [-0.08, 9.92, 17.2], [1.94, 8.01, 17.04], [-0.94, 8.99, 31.2], [-2.82, 10.01, 30.15], [-4.04, 2.99, 30.15], [-1.94, 2.03, 29.5], [-1.44, 10.47, 28.39], [-2.46, 8.48, 27.58], [0.57, 9.49, 27.58], [2.53, 8.49, 26.69], [-0.95, 8.99, 25.8], [-2.93, 9.98, 24.9], [-3.93, 3.03, 24.9], [-1.94, 2.03, 24.0], [-1.45, 10.47, 23.1], [-2.43, 8.49, 22.22], [0.54, 9.49, 22.22], [2.51, 8.48, 21.35], [-0.93, 9.01, 20.43], [-2.9, 9.94, 19.57], [-3.91, 3.06, 19.61], [-1.95, 2.01, 18.53], [0.05, 6.01, 31.2], [-1.83, 7.03, 30.15], [0.93, 7.95, 30.15], [3.03, 7.0, 29.5], [-0.45, 7.49, 28.39], [-1.47, 5.5, 27.58], [1.56, 6.51, 27.58], [-4.42, 9.48, 26.69], [0.05, 6.0, 25.8], [-1.94, 7.0, 24.9], [1.04, 7.99, 24.9], [3.03, 7.0, 24.0], [-0.45, 7.5, 23.11], [-1.44, 5.52, 22.23], [1.53, 6.5, 22.23], [-4.41, 9.49, 21.35], [0.05, 5.99, 20.41], [-1.93, 7.0, 19.66], [1.0, 8.0, 19.6], [3.01, 7.01, 18.85], [1.04, 3.03, 31.2], [-0.83, 4.05, 30.15], [1.93, 4.97, 30.15], [-3.92, 7.99, 29.5], [0.54, 4.51, 28.39], [-0.48, 2.52, 27.58], [-5.39, 7.5, 27.58], [-3.43, 6.5, 26.69], [1.04, 3.02, 25.8], [-0.95, 4.02, 24.9], [2.03, 5.01, 24.9], [-3.93, 7.99, 24.0], [0.54, 4.51, 23.11], [-0.45, 2.53, 22.22], [-5.42, 7.5, 22.22], [-3.45, 6.49, 21.35], [1.03, 3.03, 20.43], [-0.92, 4.0, 19.59], [2.05, 5.03, 19.61], [-3.92, 7.98, 18.65], [-5.91, 4.02, 31.2], [0.16, 1.07, 30.15], [-5.03, 5.97, 30.15], [-2.93, 5.01, 29.5], [-6.41, 5.51, 28.39], [-3.46, 11.46, 27.58], [-4.4, 4.52, 27.58], [-2.44, 3.52, 26.69], [-5.91, 4.02, 25.8], [0.05, 1.04, 24.9], [-4.92, 6.01, 24.9], [-2.93, 5.01, 24.0], [-6.41, 5.51, 23.1], [-3.42, 11.48, 22.23], [-4.43, 4.51, 22.23], [-2.42, 3.53, 21.34], [-5.91, 4.01, 20.4], [0.04, 1.03, 19.64], [-4.96, 6.03, 19.56], [-2.9, 5.05, 18.84]], "relaxed_positions_A": [[-3.97, 3.97, 7.2], [-1.99, 5.96, 7.28], [-3.97, 5.96, 9.22], [-1.99, 3.97, 9.22], [-3.98, 3.97, 11.22], [-1.99, 5.96, 11.22], [-3.98, 5.96, 13.19], [-1.99, 3.99, 13.2], [-4.04, 3.95, 15.17], [-1.98, 5.96, 15.19], [-4.03, 5.91, 17.06], [-1.91, 3.94, 17.08], [-3.97, 7.95, 7.2], [-1.99, 9.93, 7.28], [-3.97, 9.93, 9.22], [-1.99, 7.95, 9.22], [-3.98, 7.95, 11.22], [-1.99, 9.93, 11.22], [-3.97, 9.94, 13.19], [-1.99, 7.94, 13.18], [-3.97, 7.95, 15.15], [-1.96, 9.91, 15.17], [-3.92, 9.99, 17.08], [-1.96, 8.0, 17.23], [-3.97, 11.92, 7.2], [-5.96, 5.96, 7.28], [0.0, 1.99, 9.22], [-5.96, 3.97, 9.22], [3.97, 7.95, 11.22], [-5.96, 5.96, 11.22], [0.0, 2.0, 13.18], [-5.96, 3.98, 13.18], [-7.88, 4.0, 15.17], [-5.99, 5.99, 15.17], [0.08, 1.98, 17.16], [-5.95, 3.99, 17.82], [0.0, 3.97, 7.2], [1.98, 5.96, 7.28], [0.0, 5.96, 9.22], [1.99, 3.97, 9.22], [-0.0, 3.97, 11.22], [1.99, 5.96, 11.22], [0.0, 5.96, 13.2], [1.99, 3.99, 13.18], [0.04, 4.05, 15.17], [1.99, 5.97, 15.2], [0.02, 5.98, 17.82], [-5.97, 7.89, 17.25], [0.0, 7.95, 7.2], [-1.99, 1.99, 7.28], [0.0, 9.93, 9.22], [1.99, 7.95, 9.22], [-0.0, 7.95, 11.22], [-1.99, 1.99, 11.22], [-0.0, 9.92, 13.18], [2.0, 7.93, 13.2], [-0.03, 7.88, 15.17], [-1.98, 1.99, 15.1], [-0.08, 9.95, 17.17], [1.92, 8.01, 17.07], [-0.96, 8.97, 31.25], [-2.84, 10.0, 30.19], [-4.05, 2.97, 30.19], [-1.95, 2.02, 29.55], [-1.46, 10.46, 28.44], [-2.48, 8.47, 27.62], [0.55, 9.48, 27.63], [2.52, 8.47, 26.74], [-0.96, 8.97, 25.84], [-2.95, 9.97, 24.95], [-3.94, 3.01, 24.95], [-1.96, 2.02, 24.05], [-1.47, 10.46, 23.15], [-2.44, 8.47, 22.24], [0.52, 9.47, 22.25], [2.5, 8.47, 21.39], [-0.95, 8.97, 20.46], [-2.92, 9.92, 19.57], [-3.91, 3.01, 19.62], [-1.96, 2.0, 18.51], [0.03, 5.99, 31.25], [-1.84, 7.02, 30.19], [0.92, 7.94, 30.19], [3.01, 6.98, 29.55], [-0.46, 7.48, 28.44], [-1.48, 5.49, 27.62], [1.55, 6.5, 27.63], [-4.44, 9.47, 26.74], [0.03, 5.99, 25.84], [-1.96, 6.99, 24.95], [1.03, 7.98, 24.95], [3.01, 6.98, 24.05], [-0.46, 7.48, 23.15], [-1.45, 5.51, 22.25], [1.52, 6.47, 22.25], [-4.42, 9.47, 21.38], [0.03, 5.98, 20.43], [-1.97, 6.97, 19.63], [1.01, 8.0, 19.63], [3.01, 7.0, 18.89], [1.03, 3.01, 31.25], [-0.85, 4.04, 30.19], [1.91, 4.96, 30.19], [-3.94, 7.98, 29.55], [0.53, 4.5, 28.44], [-0.49, 2.51, 27.62], [-5.41, 7.49, 27.63], [-3.44, 6.49, 26.74], [1.02, 3.01, 25.84], [-0.96, 4.01, 24.95], [2.02, 5.0, 24.95], [-3.94, 7.98, 24.05], [0.52, 4.5, 23.15], [-0.46, 2.51, 22.25], [-5.44, 7.48, 22.24], [-3.46, 6.48, 21.38], [1.01, 3.02, 20.46], [-0.95, 3.98, 19.62], [2.04, 5.02, 19.6], [-3.94, 7.96, 18.62], [-5.93, 4.01, 31.25], [0.14, 1.06, 30.19], [-5.04, 5.95, 30.19], [-2.95, 5.0, 29.55], [-6.42, 5.49, 28.44], [-3.47, 11.45, 27.62], [-4.41, 4.51, 27.63], [-2.45, 3.51, 26.74], [-5.93, 4.0, 25.84], [0.03, 1.03, 24.95], [-4.93, 5.99, 24.95], [-2.95, 5.0, 24.05], [-6.42, 5.5, 23.15], [-3.43, 11.46, 22.25], [-4.45, 4.5, 22.25], [-2.44, 3.51, 21.39], [-5.93, 4.0, 20.43], [0.01, 1.03, 19.64], [-4.97, 6.02, 19.57], [-2.94, 5.0, 18.89]], "largest_force_eV_per_A": 0.076}, "run_times": ["structure search with the learned potential PET-MAD and D3 (140 atoms): 315 s on 16 vCPUs (AMD EPYC).", "r²SCAN+rVV10 relaxation of a slab in our DFT code, 5 runs (60 to 140 atoms): 36 to 673 s each on 16 vCPUs (AMD EPYC, Intel Xeon).", "r²SCAN+rVV10 single point of a slab in our DFT code, 5 runs (60 to 140 atoms): 29 to 646 s each on 16 vCPUs (AMD EPYC, Intel Xeon)."]}